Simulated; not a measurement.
{"material": "amorphous SiO₂/largely crystalline HfO₂ with an oxide layer of 75% Li and 25% Dy", "family": "dipole layers between amorphous silica and largely crystalline hafnia", "design": {"dopant": "Li", "codopant": "Dy", "share": 25}, "added_cations_1e14_per_cm2": {"Dy": 1.81, "Li": 5.44}, "method": "Learned potentials made this structure. NEP89 quenched the two films, and PET-MAD relaxed them, and then, with every mass set to 25 u, melted the middle of the stack at 5000 K, held it at 3200 K for 4.5 ps, cooled it to 1400 K in 9 ps and then to 100 K, and relaxed it. r²SCAN in our DFT code at 500 eV (PAW, Γ point, dipole correction) then relaxed it for up to 12 steps, towards 0.12 eV/Å. Atoms tagged 0 stayed where the potentials put them, and those tagged 2 moved as one body. The undoped stacks' and crystalline oxides' values were calculated beforehand in our DFT code, with the same PAW files. A threshold shift is the vacuum step of a blank, which is the same stack with a layer of HfO₂, less this stack's. The learned potential is poor for open 4f shells, so it melted Y in place of Dy, and only the DFT relaxation tells the two apart. There Dy is trivalent, with its 4f electrons held in the core, so their levels are left out of the gap.", "check_against_measurements": "This method missed its check: for six elements, differences between mean shifts were 0.32 V off, where 0.25 was allowed and predicting no change gives 0.44. That supports a large change's direction, and not its size. The other quantities are unchecked. Measured with Dy alone, in other stacks: about −0.25 V from a 1 nm cap, of which an unknown share reached the interface (Van Elshocht et al., Journal of Vacuum Science and Technology B 27, 209, 2009). No measured shift was compared for Li.", "limits": "There is no silicon channel, gate metal or fixed charge, and the layer was put at the interface by hand. The potentials have no explicit long-range electrostatics. PET-MAD's energies favour large dipoles more than r²SCAN's do, so it probably exaggerates differences between layers. The slab's free faces can set its gap. The melt's height is fixed by an assumed volume for each oxide, which the added thickness mostly repeats.", "note": "This is one small glass. Its step scatters from glass to glass by 0.6 to 1.2 V, depending on the layer, so only the mean of many is a prediction. A state's shares are as our DFT code divides it among the atoms, and another division would give other shares.", "caution": "Some of these results are doubtful; see the notes after them.", "zero_of_the_shifts": "The blank only adds HfO₂ to HfO₂, which should shift nothing, yet its vacuum step lies 0.26 ± 0.05 V from that of the stack with no layer, for an unknown cause. So the zero of these shifts is unsure by about that much, and those from the blank were mostly more negative than the measured ones.", "threshold_shift_of_all_cells_V": {"mean": -0.707, "standard_error": 0.075, "cells": 128, "mean_from_the_stack_with_no_layer": -0.443}, "r2SCAN": {"vacuum_step_hafnia_less_silica_eV": -0.015, "slab_gap_eV": 4.207, "highest_filled_state_shares": {"O": 0.95, "Si": 0.0, "Hf": 0.05, "Li": 0.0, "Dy": 0.0}, "lowest_empty_state_shares": {"O": 0.68, "Si": 0.24, "Hf": 0.01, "Li": 0.06, "Dy": 0.01}, "threshold_shift_V": -0.953, "largest_force_left_eV_per_angstrom": 0.123, "dopants": {"Dy": {"effective_coordination_number": 5.25, "oxygen_bond_angstrom": 2.256, "share_of_its_oxygens_on_Si": 0.36, "share_of_its_oxygens_on_Hf": 0.64}, "Li": {"effective_coordination_number": 2.62, "oxygen_bond_angstrom": 1.893, "share_of_its_oxygens_on_Si": 0.46, "share_of_its_oxygens_on_Hf": 0.62}}, "Si_O_Si_bridges": 45, "oxygens_on_one_Si": 6, "O_O_bonds": 0}, "structure_from_the_learned_potentials": {"cell_angstrom": [10.5, 10.5, 28.0], "elements": "O O O Si O O Si O O Si Si Si O O Si Si O Si O Si O Si Si Si O O Si O Si O O O Si Si O O Si O O Si O O Si O O O O O O O O O O Si O Si Si O O Si O O O O O O O O Si O O O O Hf Hf O O O O O O O O Hf Hf O O Hf O O O Hf O O O O Hf Hf O O O O Hf O Hf O O O Hf O Hf Hf O O O O O Hf Hf Hf O O O Hf Hf O O Hf O Hf O O O Hf O Hf O O O O Hf O Hf O O O O Li Li O Dy O Li O Dy Li Li Li", "tags": "01101111001111000100001000001101110101111011110100001100111001111000101021211221222121121211111111222211122221221211122112212211122222112112221111111111111111", "positions_angstrom": [[9.99, 1.163, 5.552], [7.365, 1.408, 11.395], [4.453, 9.32, 13.173], [6.334, 0.602, 7.341], [10.141, 8.147, 9.504], [6.673, 3.155, 13.232], [6.306, 4.751, 13.555], [0.448, 9.269, 11.576], [8.33, 4.993, 8.044], [7.31, 4.896, 9.308], [0.548, 1.487, 9.268], [3.748, 7.489, 9.492], [8.243, 9.592, 10.744], [1.818, 2.229, 9.96], [10.016, 8.405, 7.932], [2.273, 7.023, 7.162], [2.165, 5.665, 6.263], [7.509, 6.802, 11.742], [5.89, 4.426, 8.628], [10.462, 2.546, 6.341], [2.137, 4.033, 8.333], [7.879, 7.685, 6.118], [3.671, 5.592, 11.787], [8.198, 4.75, 6.427], [9.816, 9.944, 7.431], [5.176, 10.099, 6.789], [4.969, 8.501, 7.011], [7.59, 0.715, 6.323], [7.917, 2.146, 12.795], [7.162, 6.251, 10.224], [8.616, 7.689, 7.556], [6.452, 5.092, 15.08], [9.507, 3.296, 10.819], [9.566, 8.673, 10.911], [2.608, 6.528, 8.686], [4.85, 4.798, 12.668], [9.007, 10.452, 6.106], [2.432, 6.265, 12.538], [3.026, 4.362, 10.876], [7.008, 0.126, 10.412], [2.783, 0.077, 11.562], [3.49, 7.952, 6.567], [5.626, 8.267, 13.737], [9.083, 7.344, 11.742], [9.816, 1.797, 10.272], [4.366, 1.335, 13.09], [8.546, 9.016, 5.354], [8.104, 3.825, 10.216], [6.987, 0.029, 8.706], [0.841, 7.789, 7.211], [8.214, 6.169, 5.584], [1.482, 3.083, 5.98], [4.368, 6.609, 10.7], [4.33, 0.064, 12.123], [6.249, 7.796, 6.273], [5.566, 3.624, 7.229], [1.867, 3.832, 9.902], [4.746, 7.012, 14.127], [1.082, 10.467, 9.368], [2.477, 4.132, 6.748], [10.492, 2.224, 7.923], [4.903, 0.636, 16.644], [5.459, 10.349, 10.927], [2.725, 8.581, 10.085], [6.586, 7.952, 12.406], [5.664, 2.043, 7.541], [4.088, 3.887, 6.6], [4.992, 8.235, 8.6], [1.762, 9.718, 10.665], [6.736, 4.058, 6.18], [0.346, 4.286, 10.535], [9.41, 3.754, 5.997], [3.531, 0.293, 20.632], [8.988, 0.269, 18.446], [2.119, 5.55, 21.117], [1.53, 1.907, 15.193], [2.393, 9.016, 18.937], [8.74, 2.051, 22.596], [8.742, 9.047, 22.597], [2.387, 5.57, 18.946], [1.004, 0.3, 20.831], [6.255, 3.802, 20.832], [0.682, 9.051, 22.643], [6.34, 5.472, 17.175], [10.036, 0.3, 22.224], [10.339, 3.778, 16.838], [9.204, 3.137, 12.396], [2.12, 9.05, 21.117], [4.937, 9.114, 18.52], [8.741, 5.552, 22.599], [7.696, 7.238, 16.997], [9.018, 3.786, 18.52], [7.602, 1.998, 18.99], [7.513, 0.279, 16.945], [10.125, 5.522, 18.696], [7.465, 5.538, 12.722], [3.816, 7.274, 18.498], [6.287, 2.043, 17.404], [8.783, 7.294, 20.639], [3.49, 9.048, 22.59], [8.784, 0.296, 20.64], [0.681, 2.051, 22.644], [1.14, 9.059, 17.216], [4.927, 2.006, 18.885], [1.108, 5.561, 17.201], [6.256, 0.302, 20.831], [3.53, 3.797, 20.633], [1.002, 3.8, 20.829], [4.783, 7.3, 22.218], [10.344, 0.292, 16.8], [7.371, 9.051, 21.124], [2.118, 2.051, 21.116], [7.621, 9.026, 18.902], [5.929, 2.05, 22.645], [2.379, 3.779, 17.053], [7.687, 3.637, 16.98], [10.111, 2.015, 18.709], [4.783, 0.299, 22.217], [10.036, 3.8, 22.223], [1.103, 2.071, 17.273], [2.374, 2.073, 18.983], [1.005, 7.299, 20.83], [6.256, 7.302, 20.833], [3.753, 3.805, 18.531], [4.783, 3.8, 22.218], [5.93, 5.55, 22.646], [10.149, 9.097, 18.714], [6.439, 8.855, 17.12], [5.153, 3.703, 17.004], [7.37, 2.051, 21.123], [3.488, 2.048, 22.587], [3.49, 5.551, 22.588], [0.683, 5.549, 22.643], [10.035, 7.299, 22.222], [1.919, 9.201, 15.177], [9.063, 7.3, 18.49], [3.532, 7.296, 20.632], [7.595, 5.475, 18.91], [2.502, 7.268, 16.972], [8.78, 3.798, 20.64], [7.37, 5.551, 21.125], [5.93, 9.052, 22.644], [3.794, 0.314, 18.545], [1.403, 5.535, 15.188], [5.195, 7.206, 16.92], [4.91, 5.523, 18.716], [8.423, 1.248, 13.994], [8.905, 3.855, 15.594], [7.519, 0.055, 15.013], [10.483, 7.346, 16.959], [3.188, 0.507, 15.063], [6.42, 9.009, 14.947], [10.294, 0.928, 14.891], [2.374, 0.345, 17.148], [2.65, 7.188, 14.671], [0.649, 5.93, 12.045], [4.933, 2.868, 12.386], [1.911, 3.765, 15.143]]}, "structure_after_r2SCAN": {"cell_angstrom": [10.5, 10.5, 28.0], "elements": "O O O Si O O Si O O Si Si Si O O Si Si O Si O Si O Si Si Si O O Si O Si O O O Si Si O O Si O O Si O O Si O O O O O O O O O O Si O Si Si O O Si O O O O O O O O Si O O O O Hf Hf O O O O O O O O Hf Hf O O Hf O O O Hf O O O O Hf Hf O O O O Hf O Hf O O O Hf O Hf Hf O O O O O Hf Hf Hf O O O Hf Hf O O Hf O Hf O O O Hf O Hf O O O O Hf O Hf O O O O Li Li O Dy O Li O Dy Li Li Li", "tags": "01101111001111000100001000001101110101111011110100001100111001111000101021211221222121121211111111222211122221221211122112212211122222112112221111111111111111", "positions_angstrom": [[9.99, 1.163, 5.552], [7.281, 1.38, 11.26], [4.249, 9.06, 12.91], [6.334, 0.602, 7.341], [10.142, 8.127, 9.494], [6.749, 3.035, 13.176], [6.224, 4.613, 13.333], [0.418, 9.298, 11.55], [8.33, 4.993, 8.044], [7.31, 4.896, 9.308], [0.544, 1.452, 9.248], [3.742, 7.472, 9.501], [8.252, 9.571, 10.713], [1.818, 2.185, 9.921], [10.016, 8.405, 7.932], [2.273, 7.023, 7.162], [2.165, 5.665, 6.263], [7.52, 6.77, 11.666], [5.89, 4.426, 8.628], [10.462, 2.546, 6.341], [2.137, 4.033, 8.333], [7.879, 7.685, 6.118], [3.7, 5.506, 11.772], [8.198, 4.75, 6.427], [9.816, 9.944, 7.431], [5.176, 10.099, 6.789], [4.969, 8.501, 7.011], [7.59, 0.715, 6.323], [7.892, 1.982, 12.67], [7.18, 6.267, 10.148], [8.616, 7.689, 7.556], [6.116, 4.837, 14.871], [9.488, 3.22, 10.777], [9.562, 8.634, 10.907], [2.608, 6.528, 8.686], [4.892, 4.469, 12.35], [9.007, 10.452, 6.106], [2.392, 5.968, 12.565], [3.03, 4.342, 10.773], [6.982, 0.041, 10.369], [2.726, 0.11, 11.522], [3.49, 7.952, 6.567], [5.452, 8.015, 13.364], [9.057, 7.334, 11.738], [9.775, 1.716, 10.215], [4.434, 1.088, 13.103], [8.546, 9.016, 5.354], [8.085, 3.815, 10.228], [6.987, 0.029, 8.706], [0.841, 7.789, 7.211], [8.214, 6.169, 5.584], [1.482, 3.083, 5.98], [4.346, 6.584, 10.694], [4.287, -0.069, 12.024], [6.249, 7.796, 6.273], [5.566, 3.624, 7.229], [1.841, 3.799, 9.891], [4.697, 6.623, 13.46], [1.08, 10.43, 9.308], [2.477, 4.132, 6.748], [10.492, 2.224, 7.923], [4.502, -0.033, 16.357], [5.425, 10.251, 10.845], [2.734, 8.585, 10.083], [6.557, 7.962, 12.156], [5.664, 2.043, 7.541], [4.088, 3.887, 6.6], [4.992, 8.235, 8.6], [1.733, 9.704, 10.629], [6.736, 4.058, 6.18], [0.307, 4.176, 10.489], [9.41, 3.754, 5.997], [3.061, -0.271, 20.253], [8.553, -0.28, 18.083], [1.648, 4.985, 20.738], [1.176, 1.342, 14.808], [1.921, 8.491, 18.563], [8.269, 1.487, 22.218], [8.271, 8.483, 22.219], [1.903, 4.964, 18.574], [0.533, -0.264, 20.453], [5.784, 3.237, 20.453], [0.211, 8.486, 22.265], [5.885, 4.957, 16.868], [9.565, -0.265, 21.845], [9.879, 3.227, 16.422], [9.207, 2.954, 12.353], [1.649, 8.485, 20.739], [4.468, 8.53, 18.222], [8.27, 4.987, 22.22], [7.119, 6.736, 16.72], [8.562, 3.234, 18.143], [7.148, 1.461, 18.62], [7.087, -0.225, 16.61], [9.658, 4.975, 18.298], [7.399, 5.511, 12.654], [3.334, 6.743, 18.175], [5.831, 1.506, 17.063], [8.312, 6.73, 20.261], [3.019, 8.483, 22.211], [8.313, -0.269, 20.262], [0.21, 1.486, 22.266], [0.685, 8.488, 16.835], [4.456, 1.463, 18.511], [0.633, 5.0, 16.816], [5.785, -0.262, 20.453], [3.06, 3.233, 20.255], [0.532, 3.235, 20.45], [4.312, 6.735, 21.84], [9.912, -0.288, 16.38], [6.901, 8.486, 20.746], [1.647, 1.486, 20.738], [7.166, 8.524, 18.536], [5.458, 1.486, 22.266], [1.921, 3.217, 16.668], [7.201, 3.099, 16.628], [9.664, 1.462, 18.3], [4.312, -0.266, 21.839], [9.565, 3.235, 21.844], [0.662, 1.51, 16.877], [1.91, 1.514, 18.593], [0.534, 6.735, 20.452], [5.786, 6.737, 20.455], [3.278, 3.259, 18.16], [4.312, 3.235, 21.839], [5.459, 4.985, 22.267], [9.701, 8.534, 18.326], [5.936, 8.407, 16.801], [4.681, 3.169, 16.632], [6.899, 1.487, 20.745], [3.018, 1.484, 22.209], [3.019, 4.987, 22.21], [0.212, 4.984, 22.265], [9.565, 6.735, 21.844], [1.764, 8.559, 14.877], [8.591, 6.758, 18.11], [3.062, 6.731, 20.254], [7.148, 4.913, 18.55], [1.946, 6.7, 16.742], [8.31, 3.234, 20.262], [6.9, 4.986, 20.747], [5.459, 8.488, 22.266], [3.322, -0.243, 18.194], [1.171, 5.04, 14.812], [4.56, 6.722, 16.404], [4.434, 5.019, 18.339], [8.277, 0.95, 13.805], [8.397, 3.119, 15.22], [7.356, -0.395, 14.744], [9.966, 6.79, 16.536], [2.846, -0.049, 14.736], [6.124, 8.614, 14.692], [10.024, 0.419, 14.469], [1.931, -0.202, 16.767], [2.76, 6.639, 14.678], [0.728, 5.299, 13.034], [5.007, 2.591, 12.312], [1.597, 3.19, 14.786]]}, "notes_on_the_results": {"known_limit": "Where our DFT code holds a lanthanide's 4f shell in the core, it uses pslibrary's PAW files with an added f projector. That projector was set by agreement with VASP, so a repeat in VASP isn't wholly independent. "}, "run_times": ["melt and quench of 2 cells with the learned potential PET-MAD, 64 runs (158 atoms): 2,567 to 4,824 s each on 4 vCPUs (AMD EPYC, Intel Xeon).", "r²SCAN relaxation in our DFT code, 128 runs (158 atoms): 110 to 700 s each on 16 vCPUs (AMD EPYC, Intel Xeon).", "HSE06 single point in our DFT code, 4 runs (158 atoms): 462 to 659 s each on 16 vCPUs (AMD EPYC)."]}